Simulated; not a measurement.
{"formula": "V2O3(SeO4)2", "space_group": "C2/c", "property": "point defect", "of": {"defect": "O vacancy", "site": ["O", "8f", 0.1514, 0.1157, 0.9113]}, "method": {"name": "r²SCAN supercell at one k-point, searched from several starting structures in PBEsol, corrected for its size, and set against HSE06's band edges", "program": "VASP 6.6.1, with our DFT code for the band edges and the permittivity, and pydefect 0.10.1 for the correction", "known_error": "Seven anion vacancies' levels were 0.6 eV from measured ones on average; formation energies were 0.5 eV off for Schottky and Frenkel pairs, nearly all in halides, and a like calculation of neutral oxygen vacancies was 0.8 eV off."}, "notes": ["Only the nearest neighbours are listed, so longer bonds may be left out. In such a compound of V, HSE06's gap may be too wide as well as too narrow, and the levels' depths err with it. The edges' error also passes into the formation energies of charged states, and of those with a shallow or localised carrier.", "The remaining notes are on the crystal's structure and ground state.", "In our tests on thirteen oxides of pentavalent V, the gap in r²SCAN was from 13% narrower than the measured one to 30% wider, and more often wider."], "caution": "Some of these results are doubtful; see the notes after them.", "values": {"host_band_gap_eV": 3.74, "stable_charges": [2, 0], "further_charges_may_be_stable": true, "transition_levels": [{"charges": "+2/0", "above_valence_band_eV": 2.0, "below_conduction_band_eV": 1.74}], "formation_energy_with_fermi_level_at_valence_band_top_eV": {"+2": -2.95, "+1": -0.73, "0": 1.04}, "formation_energy_with_fermi_level_in_mid_gap_eV": 0.78, "growth_for_these_energies": {"chemical_potentials_from_elements_at_0_K_eV": {"O": 0.0}, "in_equilibrium_with": ["the phases into which the crystal would decompose, in its place"]}, "capture_of_a_carrier": {"charge_before": 1, "captures": "electron", "zero_phonon_line_eV": 1.96, "relaxation_energy_eV": null, "mean_phonon_energy_meV": null, "huang_rhys_factor": null, "classical_barrier_to_nonradiative_capture_eV": null, "emission_peak_if_radiative_eV": null, "emission_width_at_300_K_eV": null}}, "structure": {"cell": {"a": 15.398, "b": 5.567, "c": 9.815, "beta": 111.54}, "sites": [["V", "8f", 0.1214, 0.0863, 0.2933], ["Se", "8f", 0.1467, 0.3647, 0.5995], ["O", "4e", 0, 0.1123, 0.25], ["O", "8f", 0.0909, 0.4059, 0.1254], ["O", "8f", 0.0956, 0.1095, 0.6181], ["O", "8f", 0.1474, 0.3634, 0.4306], ["O", "8f", 0.1514, 0.1157, 0.9113], ["O", "8f", 0.2445, 0.151, 0.2805]], "relaxed_in": "r²SCAN", "starting_structure": "a calculated one from the Materials Project"}, "ground_state": {"method": "r²SCAN", "program": "our DFT code", "energy_above_hull_meV_per_atom": 28, "magnetic_order": "none"}, "notes_on_the_results": {"notes": ["Charges from +2 to −2 were calculated, in a supercell of 90 atoms whose images lie 9.8 Å apart. There, at one mean-value k-point, away from Γ, VASP relaxed a range of defect structures with PBEsol, and then, with r²SCAN, the best at each charge that the defect held. A relaxation stops, often at its first step in the second functional, once it is predicted to gain under 4 meV more in the first or 8 meV in the second, and that gain is counted. One that runs out of steps may have up to 50 meV left. The size correction (after Kumagai and Oba) uses a static permittivity of 7.6 to 17.9 by axis. Of three sites it is on the one that is lowest at a charge of +2, by 0.03 and 0.41 eV in PBEsol. Its other charges were started only there, and on another site its levels may differ. Of the six sites that O has, only three were calculated.", "Aligned by the mean electrostatic potential, HSE06's valence-band top lies 0.77 eV below r²SCAN's, and its conduction-band bottom 0.55 eV above r²SCAN's, whose gap is 2.41 eV with the supercell's settings. Unless it is said below, a deep level stays put while those edges move, so its depth changes by that edge's shift.", "The level (+2/0) takes more than one electron at once (negative U), and there the charge +1 lies 0.22 eV higher.", "At a charge of +2, its nearest V (at first 1.56 Å away) moves about 0.6 Å outwards. At a charge of 0, its nearest V (at first 1.56 Å away) moves about 0.45 Å outwards. At a charge of −2, one O atom nearby moves 1.2 Å, and then has 1 V at 1.65 Å, while 2 other O atoms move 0.6 to 1.0 Å.", "By these energies the crystal can't form from O₂ at 1000 K and 1 bar (−1.10 eV for O), so, of the growths that its competing phases allow, the one that needs the least of that gas is taken, whether or not it is the best. These energies put the crystal 24 meV per atom above its competing phases of other formulas, which is within the functional's error, so it is taken as level with them, which narrows the chemical potentials' range or fixes them.", "At a charge of +1 the defect can capture an electron from the conduction-band bottom, which frees 1.96 eV. The energy that the atoms then give to phonons is uncertain, since before they move the captured carrier may lie partly in a band, so it isn't given, and nor is what follows from it. Any error in HSE06's gap passes into these energies. This capture is at the level (+1/0), 1.78 eV above the valence-band top and 1.96 eV below the conduction-band bottom. That isn't among the levels above, since the state at a charge of +1 misses being stable by 0.22 eV where it comes nearest. In that state, with one unpaired electron and 61% of the atoms' spin on one V, its nearest V (at first 1.56 Å away) moves about 0.55 Å outwards. The electron is taken from its band's edge, though by this method it first traps itself in this crystal, by 0.50 eV, which would lower the zero-phonon line by as much.", "Its structures include those of a second search, for the crystal's doping limits, which chooses its own starting structures and charges. That search found the best at a charge of +1. Each of those new best structures, as PBEsol had it, was also relaxed at the charges beside its own, which gave no clearly lower state in which the defect holds its charge. Such a structure was kept in place of the first search's only if r²SCAN put it over 0.05 eV lower, both with and without the size correction and the band edges' moves.", "At a charge of −2, but for the move of the conduction-band bottom to HSE06's, electrons are bound hardly more deeply than in the perfect crystal, if at all, and may lie on the host. So that charge isn't counted. Whether a charge more negative than 0 is stable isn't known, since that turns on an energy that this method can't give.", "These numbers aren't settled, and are only for information. With the Fermi level at the valence-band top, the formation energy came out at 4.75 eV at a charge of −1 and 6.92 eV at −2. Counted from the valence-band top, the runs put the level (0/−2) at 2.94 eV.", "With the Fermi level less than 1.48 eV above the valence-band top its energy is below zero, so it would form until it had pushed the Fermi level back."]}, "run_times": {"this_property": ["Our DFT code, r²SCAN single point (30 atoms, 30 k-points): 16 s on 4 vCPUs (Intel Xeon Platinum 8488C).", "Our DFT code, HSE06 single point with band energies (30 atoms, 30 k-points, bands at 2 k-points): 4.3 min on 16 vCPUs (AMD EPYC).", "Our DFT code, r²SCAN single point with band energies (30 atoms, 60 k-points, bands at 4 k-points): 10 s on 16 vCPUs (AMD EPYC).", "Our DFT code, r²SCAN DFPT Γ-point phonons, permittivity and Born charges with their ground state (30 atoms, 36 k-points, further k-points of its own for the field's response): 6 s on one H100 GPU.", "pydefect, finite-size charge corrections, 16 runs: 2 to 3 s each on 4 vCPUs, summing to 42 s.", "A calculation may also rest on runs that weren't added for it.", "Its runs, timed or not, include those on the perfect crystal, and any on an element, but not those behind its hull of competing phases."]}}